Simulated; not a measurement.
{"formula": "SrSeO4", "space_group": "Cmce", "property": "spin–orbit splittings at the band edges", "method": {"name": "r²SCAN with spin–orbit coupling", "program": "dft", "known_error": "In our tests on 11 semiconductors with no atom heavier than tellurium, r²SCAN's split-off energies were typically 5% under the measured ones (in Carrier and Wei, arXiv:cond-mat/0403409), while its gaps are usually too narrow, and its spin splittings have had only one test against measurement (Sakano et al., arXiv:1205.3005)."}, "notes": ["The bands, and so the gap, were made self-consistent with spin–orbit coupling, with no atom moved.", "The crystal has an inversion, which with time reversal keeps every level twofold, so no band's spins are split.", "Coordinates of k are in the reciprocal axes of the conventional cell.", "The remaining notes are on the crystal's structure and ground state.", "The gap in r²SCAN is typically 20 to 30% too narrow, by our tests."], "values": {"r²SCAN_gap_without_the_coupling_eV": 4.61, "r²SCAN_gap_with_the_coupling_eV": 4.61, "valence_top_at": "zone-boundary point k = (0, 1, 0)", "conduction_bottom_at": "Γ", "valence_spin_splitting_meV": 0, "valence_spin_splitting_coefficient_α_eV_Å": 0, "conduction_spin_splitting_meV": 0, "conduction_spin_splitting_coefficient_α_eV_Å": 0}, "structure": {"cell": {"a": 7.519, "b": 14.977, "c": 6.644}, "sites": [["Sr", "8f", 0, 0.1268, 0.1165], ["Se", "8f", 0, 0.1221, 0.6157], ["O", "8f", 0, 0.039, 0.7771], ["O", "8f", 0, 0.2131, 0.7551], ["O", "16g", 0.1729, 0.1203, 0.464]], "relaxed_in": "r²SCAN", "starting_structure": "a guess, made by putting other elements into another crystal's structure, and relaxing or resizing it with learned potentials"}, "ground_state": {"method": "r²SCAN", "program": "dft", "energy_above_hull_meV_per_atom": 21, "magnetic_order": "none"}, "notes_on_the_results": {"notes": ["Without the coupling, neither edge is a threefold level that lies clear of the other bands, so no split-off energy is given.", "The remaining notes are on the crystal's structure and ground state.", "The crystal lies 21 meV per atom above another structure of this formula, a measured one (COD 9014342) in space group P2_1/c."]}, "run_times": {"this_property": ["r²SCAN+SOC single point with band energies (24 atoms, 36 k-points, with a search for the band edges over many further k-points): 24 s on 16 vCPUs (AMD EPYC)."]}}